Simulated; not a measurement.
{"formula": "Ba2CuMoO6", "space_group": "I4/mmm", "property": "altermagnetism and spin splitting", "method": {"name": "r²SCAN+U (U = 3 eV on Cu and 2.7 eV on Mo)", "program": "dft", "known_error": "Its classing of a given order agreed with a second analysis for all 137 antiferromagnets in our tests, so it is as sure as the calculated order and structure."}, "notes": ["In the calculated order, spins are opposed in half of the Cu–Cu pairs at 5.56 Å and in half at 5.85 Å. The real crystal's pattern can be another.", "The remaining notes are on the crystal's structure and ground state.", "In our tests on ten oxides and oxychlorides of divalent Cu, the gap in r²SCAN with a U missed measured ones by 0.4 eV on average, and was from 1.0 too narrow to 0.4 too wide.", "r²SCAN+U can choose the wrong magnetic order, or give one to a crystal that really has none.", "With a U, an order of the d orbitals can distort a crystal far more than it really does."], "structure": {"cell": {"a": 5.556, "c": 8.676}, "sites": [["Ba", "4d", 0, 0.5, 0.25], ["Cu", "2a", 0, 0, 0], ["Mo", "2b", 0, 0, 0.5], ["O", "4e", 0, 0, 0.2804], ["O", "8h", 0.2543, 0.2543, 0]], "relaxed_in": "r²SCAN+U (U = 3 eV on Cu and 2.7 eV on Mo)", "starting_structure": "a calculated one from the Alexandria database"}, "values": {"is_altermagnet": false, "largest_spin_moment_within_a_sphere_μB": 0.72}, "ground_state": {"method": "r²SCAN+U", "program": "dft", "energy_above_hull_meV_per_atom": 12, "magnetic_order": "antiferromagnetic"}, "notes_on_the_results": {"notes": ["It isn't an altermagnet, since a translation takes one spin's atoms to the other's, which makes the two spins' bands the same at every k-point. None of the orders that were searched is one.", "The remaining notes are on the crystal's structure and ground state.", "The crystal's relaxation began in space group Fm-3m with 10 atoms in the primitive cell, and didn't keep that symmetry."]}}